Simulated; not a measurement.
{"formula": "Y2CoPt", "space_group": "Amm2", "property": "Bader charges", "method": {"name": "r²SCAN, with Bader's analysis of the density", "program": "our DFT code", "known_error": "In our tests on over 100 crystals, our DFT code's and VASP's mean charges of an element differed by 0.01 e in the median, and by about 0.3 e at most, in perchlorates, where our DFT code's match a calculation with all the electrons."}, "notes": ["Sites are numbered by element in the order of the structure's list, and are given only where an element's atoms differ by 0.05 e or more.", "A Bader charge is not an oxidation state: in a salt it's usually smaller, and in an alloy it also counts how the atoms share the space.", "Our own script averages the atoms' charges, and gives any maximum of the density on a bond between two like atoms of a non-metal or metalloid to those atoms.", "Electrons between the atoms, as in an electride, count as an atom's unless the density has a maximum there.", "The values leave out spin–orbit coupling.", "The remaining notes are on the crystal's structure and ground state.", "r²SCAN puts the magnetic metals Cr, Fe and Co too low in energy beside many of their compounds, so one that has been made can seem unstable, most of all where that element is among its competing phases.", "r²SCAN can give a metal moments that are too large, or that the real one lacks, and can choose the wrong order."], "structure": {"cell": {"a": 4.107, "b": 3.907, "c": 10.906}, "sites": [["Y", "2a", 0, 0, 0], ["Y", "2b", 0.5, 0, 0.2845], ["Co", "2a", 0, 0, 0.7116], ["Pt", "2b", 0.5, 0, 0.5659]], "relaxed_in": "r²SCAN", "starting_structure": "a calculated one from the Alexandria database"}, "values": {"mean_charges_e": {"Y": 1.62, "Co": -1.16, "Pt": -2.07}, "charges_of_unlike_sites_e": {"Y1": 1.65, "Y2": 1.59}, "mean_basin_volumes_Å3": {"Y": 16.5, "Co": 24.0, "Pt": 30.6}}, "ground_state": {"method": "r²SCAN", "program": "our DFT code", "energy_above_hull_meV_per_atom": 98, "magnetic_order": "antiferromagnetic"}, "run_times": {"this_property": ["Our DFT code, r²SCAN single point with Bader charges, 2 runs (8 atoms, 1,188 k-points, spin-polarised): 76 s to 1.9 min each on 16 vCPUs (AMD EPYC)."]}}